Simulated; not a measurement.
{"formula": "Be(IO3)2", "space_group": "C2/c", "property": "effective masses", "method": {"name": "r²SCAN+rVV10 without spin–orbit coupling or phonons, as the bare bands' conductivity masses, averaged over each edge's carriers at 300 K", "program": "The DFT code and BoltzTraP2 26.3.1", "known_error": "In our tests against HSE06 with spin–orbit coupling, r²SCAN's mean masses were 8% off for the electrons of 12 semiconductors and 13% off for the holes of nine, which were mostly too light."}, "notes": ["A carrier's mass is the harmonic mean over directions.", "The distance to the next band is the least at one k-point, among the states within 0.1 eV of the edge.", "Spin–orbit coupling on its heavy atoms can change the masses markedly.", "Coordinates of k are in the reciprocal axes of the conventional cell.", "The remaining notes are on the crystal's structure and ground state.", "The gap in r²SCAN+rVV10 is typically 20 to 30% too narrow, by our tests."], "caution": "Some of these results are doubtful; see the notes after them.", "values": {"electron_mass_mₑ": 1.8, "electron_masses_by_direction_mₑ": {"at 3° from c": 0.79, "at 3° from the normal to the bc plane": 3.7, "along b": 8.2}, "electron_density_of_states_mass_mₑ": 3.9, "effective_density_of_conduction_states_at_300_K_per_cm3": 2e+20, "conduction_bottom_at": "zone-boundary point k = (0.5, 0.5, −0.5)", "distance_to_the_next_conduction_band_eV": 0.0, "hole_mass_mₑ": 3.0, "hole_masses_by_direction_mₑ": {"at 21° from [101]": 2.1, "at 16° from [10−1]": 2.6, "along b": 7.6}, "hole_density_of_states_mass_mₑ": 4.3, "effective_density_of_valence_states_at_300_K_per_cm3": 2.3e+20, "valence_top_at": "Γ", "distance_to_the_next_valence_band_eV": 0.0}, "structure": {"cell": {"a": 8.868, "b": 13.94, "c": 4.609, "beta": 111.81}, "sites": [["Be", "4e", 0, 0.1944, 0.25], ["I", "8f", 0.1909, 0.382, 0.2235], ["O", "8f", 0.094, 0.1256, 0.5455], ["O", "8f", 0.1335, 0.2564, 0.1643], ["O", "8f", 0.1228, 0.4123, 0.5399]], "relaxed_in": "r²SCAN+rVV10", "starting_structure": "a calculated one from the Alexandria database"}, "ground_state": {"method": "r²SCAN+rVV10", "program": "dft", "energy_above_hull_meV_per_atom": 15, "magnetic_order": "none"}, "notes_on_the_results": {"notes": ["HSE06 puts the valence top at zone-boundary point k = (0.5, 0.5, −0.5), so the holes' masses may differ from these."]}, "run_times": {"this_property": ["r²SCAN+rVV10 single point with band energies, 6 runs (18 atoms, 45 k-points): from 12 s (bands at 64 k-points) to 33 s (bands at 320 k-points) on 16 vCPUs, summing to 2.1 min.", "BoltzTraP2, band interpolation and Boltzmann transport (18 atoms, 7 bands, 646 irreducible k-points): 28 s on 4 vCPUs (AMD EPYC).", "Together these used 35 vCPU-minutes."]}}